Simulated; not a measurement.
{"material": "amorphous Ge₂₈Si₁₇Te₂₉Se₂₆", "nominal_atomic_percent": {"Ge": 28.0, "Se": 26.0, "Si": 17.0, "Te": 29.0}, "how_its_cells_were_made": "A learned potential (a NEP) cooled 6 melts of about 100 atoms (starting temperature 1200 K) at 0.7 K/ps, under 0.3 GPa, and another, PET-MAD, annealed them. VASP, in r²SCAN+rVV10 without spin, then relaxed each glass's atoms and volume at 0 K. The melts were cooled under a load, which was chosen to bring six trial glasses near their measured densities. So fast a quench leaves more disorder than a real glass has, and the composition may really crystallise or unmix.", "cell": "Number 3 of 6. One cell's values scatter about the glass's.", "atoms_in_the_cell": {"Ge": 28, "Se": 26, "Si": 17, "Te": 29}, "structure": {"method": "A learned potential's quench, last relaxed in r²SCAN+rVV10 by our DFT code.", "cubic_cell_side_angstrom": 14.581, "positions_angstrom": {"Ge": [[5.54, 5.03, 2.77], [10.46, 7.2, 5.16], [9.01, 7.86, 3.24], [14.5, 9.68, 7.01], [2.89, 2.82, 8.98], [11.51, 6.38, 12.21], [7.09, 6.11, 14.37], [7.8, 5.9, 2.18], [5.06, 2.72, 3.73], [0.97, 1.66, 6.34], [0.79, 14.1, 12.13], [8.06, 9.56, 13.58], [14.09, 4.93, 2.4], [10.27, 8.93, 14.4], [2.6, 6.74, 0.12], [8.5, 5.65, 12.27], [1.46, 6.78, 12.4], [10.73, 0.28, 13.19], [13.78, 6.44, 13.2], [13.21, 9.52, 3.29], [13.44, 1.79, 9.77], [11.88, 8.79, 8.89], [6.34, 8.47, 0.44], [0.87, 7.06, 2.01], [6.65, 0.73, 7.06], [10.71, 8.46, 11.04], [7.62, 11.94, 13.21], [10.77, 9.14, 6.68]], "Se": [[9.14, 13.19, 11.76], [4.42, 10.97, 2.93], [10.31, 9.58, 2.08], [1.08, 3.71, 7.51], [5.08, 10.62, 6.56], [5.46, 12.04, 12.16], [6.68, 4.67, 10.86], [9.61, 5.94, 8.67], [6.74, 7.57, 7.08], [2.85, 7.6, 7.54], [11.72, 1.63, 2.17], [8.94, 1.74, 10.0], [1.48, 11.81, 0.68], [3.7, 0.17, 14.25], [9.49, 13.12, 3.48], [7.02, 13.05, 0.64], [6.36, 13.7, 5.17], [4.85, 9.09, 9.99], [0.21, 0.72, 0.46], [1.42, 8.82, 11.1], [10.62, 6.57, 14.49], [11.08, 12.95, 0.21], [7.55, 9.79, 4.0], [13.32, 6.86, 9.16], [6.05, 1.07, 11.87], [13.23, 13.27, 3.27]], "Si": [[7.13, 9.68, 6.33], [4.84, 8.69, 7.76], [8.6, 3.79, 5.35], [1.49, 13.29, 8.01], [13.82, 0.77, 2.56], [1.0, 1.69, 3.89], [11.77, 5.2, 9.0], [4.95, 12.82, 14.27], [2.01, 14.04, 1.05], [5.67, 9.06, 2.73], [3.66, 11.17, 0.79], [7.6, 14.58, 10.61], [7.58, 2.76, 11.61], [8.0, 0.2, 4.07], [2.98, 7.76, 9.84], [10.01, 5.25, 6.51], [11.26, 13.95, 2.25]], "Te": [[12.71, 14.19, 11.29], [6.21, 4.11, 5.83], [8.75, 3.26, 13.75], [4.32, 7.17, 3.71], [12.43, 10.87, 5.63], [11.79, 10.17, 12.67], [3.04, 5.44, 10.81], [9.66, 4.31, 3.08], [3.98, 9.03, 13.97], [9.32, 1.4, 5.93], [6.64, 13.21, 8.8], [13.87, 14.56, 7.58], [1.93, 12.46, 10.29], [1.72, 11.57, 6.27], [4.69, 4.9, 0.09], [3.2, 0.5, 7.26], [8.08, 8.61, 11.14], [1.23, 2.01, 11.05], [14.4, 4.23, 14.35], [12.94, 7.16, 4.55], [1.91, 3.89, 3.25], [1.33, 8.99, 3.71], [8.99, 10.93, 7.42], [2.6, 14.35, 3.49], [7.08, 1.61, 2.25], [14.23, 8.5, 0.2], [11.73, 3.92, 11.18], [12.11, 3.88, 6.88], [13.4, 10.79, 9.31]]}}, "density": {"method": "The volume that VASP's r²SCAN+rVV10 gave after the learned potential's quench.", "known_error": "It was about 4% under the measured density in 32 chalcogenide glasses and films.", "g_per_cm3": 4.43}, "thermal_conductivity": {"method": "Calculated by the harmonic theory of Allen and Feldman, in r²SCAN+rVV10 without spin, by our plane-wave PAW DFT code. That relaxed the cell's atoms again at its volume, to 0.003 eV/Å, and found its force constants by perturbation theory, at 300 eV and Γ. They were interpolated to 4×4×4 wavevectors, with the long-ranged forces of the Born charges. A mode's diffusivity sums its couplings to the others by the heat flux, and we gave that sum's delta function a Gaussian's standard deviation of 0.42 meV, which is four spacings of the lower half of the modes. The modes have Bose–Einstein statistics, and the structure is frozen at every temperature. Anharmonicity, the long free paths of sound waves, any electrons' heat and a film's interfaces are left out.", "known_error": "It usually reads low, and it failed its check on changes. For about 35 chalcogenide glasses and films at room temperature, it gave a median of about 0.75 of the measured value, and 0.6 to 1.15 for eight in ten. Most bulk selenides read about 0.7, as did Ge₂Sb₂Te₅, the best-measured film, while one laboratory's films and two Te-rich glasses mostly read high. It followed the changes among bulk Ge–Ga–Se glasses, but among like tellurides it did worse than assuming none. Other temperatures are unchecked, and many such glasses soften or crystallise below 600 K.", "at_300_k_w_per_m_k": 0.141, "along_x_y_and_z_at_300_k_w_per_m_k": [0.146, 0.124, 0.154], "by_temperature_w_per_m_k": {"100 K": 0.128, "150 K": 0.135, "200 K": 0.139, "250 K": 0.14, "300 K": 0.141, "400 K": 0.142, "500 K": 0.143, "600 K": 0.143}}, "dielectric_response": {"method": "Perturbation theory in r²SCAN+rVV10 by our DFT code, on one shifted k-point, with the ions' part from the harmonic modes at Γ. One soft mode can dominate that part in a cell.", "known_error": "These weren't checked against measurements, and defect levels in a quenched cell's gap can inflate them. In 99 chalcogenide cells the electronic constant was a median 6% above that of a method in VASP, and the static one 9%. In this cell, the program warned that the k-points may be too few for this response.", "electronic_dielectric_constant": 9.56, "static_dielectric_constant": 15.6, "mean_born_charges_e": {"Ge": 1.43, "Se": -1.47, "Si": 2.15, "Te": -1.32}}, "run_times": ["r²SCAN+rVV10 relaxation, perturbation theory with a field and Allen–Feldman sums in our DFT code (100 atoms): 960 s on 16 vCPUs (AMD EPYC)."]}